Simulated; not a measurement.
{"formula": "HfRuPtGa", "space_group": "I-4m2", "property": "Bader charges", "method": {"name": "r²SCAN, with Bader's analysis of the density", "program": "our DFT code", "known_error": "In our tests on over 100 crystals, our DFT code's and VASP's mean charges of an element differed by 0.01 e in the median, and by about 0.3 e at most, in perchlorates, where our DFT code's match a calculation with all the electrons."}, "notes": ["A Bader charge is not an oxidation state: in a salt it's usually smaller, and in an alloy it also counts how the atoms share the space.", "Our own script averages the atoms' charges, and gives any maximum of the density on a bond between two like atoms of a non-metal or metalloid to those atoms.", "Electrons between the atoms, as in an electride, count as an atom's unless the density has a maximum there.", "The values leave out spin–orbit coupling."], "structure": {"cell": {"a": 4.205, "c": 7.093}, "sites": [["Hf", "2a", 0, 0, 0], ["Ru", "2c", 0, 0.5, 0.25], ["Pt", "2d", 0, 0.5, 0.75], ["Ga", "2b", 0, 0, 0.5]], "relaxed_in": "r²SCAN", "starting_structure": "a calculated one from the Alexandria database"}, "values": {"mean_charges_e": {"Hf": 1.76, "Ru": -0.78, "Pt": -1.36, "Ga": 0.38}, "mean_basin_volumes_Å3": {"Hf": 11.9, "Ru": 17.9, "Pt": 20.4, "Ga": 12.6}}, "ground_state": {"method": "r²SCAN", "program": "our DFT code", "energy_above_hull_meV_per_atom": 41, "magnetic_order": "none"}, "run_times": {"this_property": ["Our DFT code, r²SCAN single point with Bader charges (4 atoms, 3,456 k-points): 29 s on 4 vCPUs (AMD EPYC)."]}}